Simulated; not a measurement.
{"film": "Ru", "face": "Ru(0001)", "precursor": "Ru(acac)3", "co_reactants": ["N2H4"], "abbreviations": {"Hacac": "acetylacetone (enol), C5H8O2", "acac": "acetylacetonate, C5H7O2"}, "about": "A calculated cycle of thermal atomic layer deposition (ALD), in growth on one face of the film itself, so it says nothing of nucleation on another material. Its values are calculated, and use a measurement only where they say so. The precursor and the process may never have been tried, and volatility wasn't calculated. * marks an adsorbed species, (g) a gas and (s) a solid. Formulas show which atoms are joined, and no multiple bonds.", "caveat": "In rev-vdW-DF2's tests of this slab with Cl, CO and an adatom, a finer k-mesh than the energies' moved an energy of adsorption by up to 0.01 eV (0.5%), a wider cell (where the site was the same) by 0.01 eV (0.6%), and more held layers by 0.07 eV (3.3%), where the percentages are of those energies' mean size.", "series": ["Thermal ALD on Ru(0001) with N2H4, in which the metal's precursor changes", "Thermal ALD on Ru(0001) from Ru(acac)3, in which the co-reactant changes", "Thermal ALD from Ru(acac)3 and N2H4, in which the film or its face changes"], "conditions": "Ru(acac)3 at 10 Pa for 2 s, then N2H4 at 100 Pa for 10 s, each followed by 5 s in vacuum.", "method": {"slab": "The slab was cut from the crystal at rev-vdW-DF2's lattice (a = 2.711, c = 4.276 Å), and is 6.4 Å thick, with its lowest 50% of atoms held.", "dft": "Plane-wave PAW DFT in our DFT code. Each adsorbed fragment and each step was calculated alone on a slab about 11 to 14 Å wide. Learned potentials proposed poses and paths, and rev-vdW-DF2 gave the structures and the adsorbates' harmonic vibrations. r²SCAN+rVV10, optB88-vdW and RPBE are single points on those. optB88-vdW is close kin to rev-vdW-DF2, so their agreement shows little. RPBE has no dispersion, and can leave a molecule unbound on those structures, which acts as a false barrier to its landing, so its kinetics means little for bulky precursors.", "network": "The steps were listed by rule: the loss of each ligand, the scissions of small fragments, chosen transfers of H and of ligands, and the ways to volatile products. A step outside that list may be faster. A metal complex or silane that any of our cycles doses is taken only in the pose in which it lands, even where a step makes it on the face. Some have a form that is lower by 0.2 to about 2 eV, so such a step can be far too slow. A larger ligand breaks down only by the one or two routes that a rough search with the learned potential PET-MAD found easiest, and takes H in one order. That choice matters: for one Ru precursor, adding other cycles' carbon fragments cut the growth 7 to 600 times, and the precursor's own deposition thousands of times.", "rates": "Harmonic transition-state theory, on the adsorbates' own modes less a saddle's lowest, with those under 50 cm⁻¹ raised to that, and ideal gases with their full entropy. There's no tunnelling, and equivalent paths count once. Diffusion and a molecule's landing in its adsorbed state are assumed to have no barrier. An atom joins or leaves a solid, with no barrier, as a bare adatom. On a flat face a lone one usually lies well above the solid, so the last ligand may leave more easily at a real step or island. A metal atom can also do so with one of the face's O, as at a kink, and in a further run with one halogen. Either can give etching, which may or may not be real. Where DFT's layers of a compound film's own elements, or of Al or Zn, gather into islands, atoms also pass straight between those and the solids, which can speed etching as well as growth, though a step's values are a lone adatom's. Other atoms first have to leave theirs.", "simulation": "Our own mean-field rate equations, with 15 sites a nm² and nothing fitted to measurements, ran from the clean face for up to 100 cycles. Residues can go on building up for thousands, so even a growth that isn't marked as still changing may later fall, or stop. By-products never return, one with a metal, Si or B but no C or H leaves no faster than its vapour pressure in that functional allows (where it isn't also a reactant, and the calculated solids and 100 Pa of O2 can make it up; RPBE's is often many powers of ten above the others', and can give false etching), and the face keeps its structure. In a cycle, residues stay on top and block the face, and a solid that their chemical potentials favour is only noted. The precursor was also run by itself, on the steps that all its cycles on this face share, and once more with its metal's carbides, nitrides, oxides and phosphides free to grow and one atomic layer of the film within reach. Any carbon of its own can also become graphite, with no barrier, in a third such run, and in no other. In those three its own O, and its N except on a nitride, are crowded as its other fragments are. No other solid has a surface of its own, so the model can miss the growth of an oxide that ends a real window. The cycles ended sooner only where they repeated exactly, or were very slow to integrate. Any others are marked as still changing if their deposit varied by over 5% plus 0.005 atoms a nm² in the last 30, unless they swing. A swing's mean can depend on the time steps. Bare foreign adatoms that are under 1e-20 a site name no solid, unless the face also holds islands of them, or bare carbon chains.", "crowding": "A fragment's binding weakens as in DFT's layers of it, or of one with the same two or more atoms other than H, and steeply beyond the densest, which a small cell can make too sharp for a large ligand. Any other, and NH3, is raised by the layer's spreading pressure times its van der Waals footprint, and if it's volatile by at most its binding. Any attraction in DFT's layers is left out, unless single atoms gather into islands. A gas with a calculated vapour pressure counts as volatile above 1e-4 Pa, a sharp switch that can itself start or stop the growth. Only this cycle's own layers lend their curves, so another cycle on this face may crowd the same fragment differently. A molecule that may lie on top of the layer takes almost no room, so one that evaporates slowly can pile up past a layer. A metal complex's saddle is raised as its reactants are, and any other by the mean of its two sides. There are no hydrogen bonds between unlike species, so NH3 and H2O are hindered too much. In 5678 of our rev-vdW-DF2 calculations of a fragment or a saddle in a layer of another, made after this rule was chosen, the mean rise was 0.52 eV, and 0.80 eV by this rule, whose mean error was 0.50 eV (77% of the rises' mean size). 40% of those layers were of O, CO, Cl or F, and 75% on pure metals. A full layer can jam, since a step's products need their whole size in it, which can give a false lack of growth. Growth can be very sensitive to those sizes: making one residue 7% smaller cut one cycle's a hundredfold, and giving fragments that differ only in H their own sizes, in place of one, moved some onsets by over 200 K, in several functionals alike. The model also assumes that H crowds only H, that bare metal atoms crowd only each other, that a co-reactant's own O, N, halogen, Si, B, Al or Zn species crowd only each other (but for O beside a halide or oxide precursor), and that all the rest crowd each other. In DFT's layers those groups do crowd each other. The assumption stands in for a real layer's defects and for reactions on top of it, so the groups' amounts can add up to more than a real face holds. One further run has a single group. Where a layer was calculated in two cells, and its lone fragment binds more strongly in the wider one than in the narrower, that gain is left out, as is any smaller repulsion."}, "checks_against_measurements": ["This model missed our pass mark against published processes (70% of each outcome right, and temperatures within 50 K, better than guessing their median and 75% in order). So did an earlier version, whose cases guided its changes. It ran at its own doses, on flat faces, and is fitted to no case, but wasn't built blind to any. Growth counted, self-limited or not, at any temperature that the paper tried, unless one foreign solid stayed favoured. The figures are rev-vdW-DF2's. Its new cases are too few for a pass. Of 6 processes that grew the metal, it grew it in 3, but all of those are just old cases with one more dose. In 6 that grew an oxide or a nitride, it grew no metal, but nothing else either. For 7 precursors, its temperatures of decomposition were a mean 219 K from the published ones (42% of the absolute temperature; +162 K with its sign), or 120 K (23%; +40 K) if their carbon can become graphite, against 85 K for guessing their median. Many of the published ones are only upper bounds, and one is disputed. On the old cases, which are no test of the changes, it grew the metal in 19 of the 24 that did (RPBE in 4, and rev-vdW-DF2 in 2 if every adsorbate crowds every other), and wrongly in 3 of the 11 that didn't. It was off by 78 K (16%; +58 K) in 18 lowest reported temperatures of growth, against 47 K for guessing, and by 267 K (50%; +255 K) in 8 of decomposition, or 126 K (24%; +37 K) with graphite, against 86 K. Temperatures outside 50 to 650 °C count as those ends, and without graphite 9 of the 15 precursors didn't decompose below 650 °C. Most of the processes that grew the metal burn the ligands of Ru, Rh or Ir, and none confirms the model's growth from a chloride, or of a silicide or an aluminide.", "Against the tabulated enthalpies of 26 whole reactions of 12 precursors (halides, carbonyls and RuO₄), for each molecule of precursor, the mean absolute error was 1.57 eV (47% of the mean size) in rev-vdW-DF2, 1.59 (47%) in r²SCAN+rVV10, 1.94 (57%) in optB88-vdW and 1.76 (52%) in RPBE. Every one was too far uphill in every method, so the methods' spread doesn't show this error. VASP repeated three of them in all but RPBE, and was a further 0.05 to 0.36 eV uphill (2% to 13% of the error). In rev-vdW-DF2, 93 differences between them of over 0.3 eV (5.1 on average) were 15% off, and 95% had the right sign. So rev-vdW-DF2 missed our pass mark (0.5 eV and 15%). For 3 that burn two precursors' ligands, the mean absolute error was 5.53 eV (8.9% of the mean size) in rev-vdW-DF2, 4.46 (7.1%) in r²SCAN+rVV10, 5.67 (9.1%) in optB88-vdW and 4.88 (7.8%) in RPBE. So rev-vdW-DF2 missed our pass mark (the same).", "Against 15 barriers of small molecules on Ru, Rh, Ir and NiAl, derived from measurements (three are those of functionals that match molecular beams, one of them RPBE), the mean absolute error was 0.41 eV (46% of the mean size) in rev-vdW-DF2, 0.50 (55%) in r²SCAN+rVV10, 0.35 (39%) in optB88-vdW and 0.16 (18%) in RPBE. On average rev-vdW-DF2 put the 7 from the gas 0.56 eV (77%) too low, the 5 splittings on the surface 0.29 eV (31%) too low and the 3 recombinations 0.28 eV (22%) too high. In rev-vdW-DF2, 29 differences between them of over 0.2 eV (0.87 on average) were 58% off, and 86% had the right sign. So rev-vdW-DF2 missed our pass mark (0.2 eV and 25%, with differences under 50% off and 85% right in sign). RPBE met it. Trends between faces are barely tested. No measured case had a halogen, a precursor or a large ligand, or was on Mo or a silicide.", "Against 9 binding energies of H, O and small molecules on Ru, Rh and Ir, derived from measurements, the mean absolute error was 0.33 eV (29% of the mean size) in rev-vdW-DF2, 0.49 (43%) in r²SCAN+rVV10, 0.33 (29%) in optB88-vdW and 0.29 (25%) in RPBE. In rev-vdW-DF2, all of them were too strong. RPBE's error is mostly that of NH₃ and two alkanes, which it binds too weakly or not at all. In rev-vdW-DF2, 7 differences between them of over 0.2 eV (0.61 on average) were 25% off, and 100% had the right sign. So rev-vdW-DF2 missed our pass mark (0.2 eV and 25%, with differences under 50% off and 85% right in sign). Trends between faces are barely tested. No measured case had a halogen, a precursor or a large ligand, or was on Mo or a compound."], "this_network": {"fragments": 67, "steps": {"with a saddle": 103, "with no saddle on their lowest proposed path": 2, "with an estimated top": 1}, "layers": 17}, "how_steps_are_given": "Each functional's list is the reaction energy and the barrier (electronic, in eV), and log10 of the rate constant per second at 200, 300 and 400 °C. All are for the bare face, and count from reactants that lie apart, so crowding changes them. A rate is the constant times each reactant's coverage, and a landing's is for one site at its dose's pressure. The bonds and the prefactor are rev-vdW-DF2's, and the prefactor goes with the electronic barrier at 300 °C. The lists of fastest steps rank only scissions, chosen transfers and desorption, and not additions or most other reverse steps, which may be faster.", "cycle": {"simulation": "rev-vdW-DF2's at 350 °C", "outcome": "self-limited growth", "its last cycle's balance for each Ru atom, to two figures, without traces but with side reactions, which an endless supply of gas can make huge": "Ru(acac)3(g) + 40 N2H4(g) → Ru(s) + 4.3 NHNH(g) + 9 HCN(g) + 6 CO(g) + 82 H2(g) + 31 N2(g)", "route": "One closed route along that cycle's net flows, for one unit of Ru. Others run beside it, so its net reaction needn't be the balance.", "net": {"reaction": "Ru(acac)3(g) + 9/2 N2H4(g) → Ru(s) + 9 HCN(g) + 6 CO(g) + 15 H2(g)", "electronic energy, and free energy at 200, 300 and 400 °C with each gas at 1 bar, in eV": {"rev-vdW-DF2": [19.81, -1.02, -4.47, -7.95], "r²SCAN+rVV10": [22.55, 1.73, -1.72, -5.2], "optB88-vdW": [18.77, -2.06, -5.51, -8.98], "RPBE": [16.09, -4.74, -8.19, -11.67]}, "agreement": "The functionals agree on the sign at 300 °C, where they differ by up to 6.47 eV, or 130% of its mean size.", "by_other_methods": {"about": "Enthalpy at 298 K, partly from measurement. The gases and the solid's free atoms are in each method, in Gaussians, with rev-vdW-DF2's vibrations. The atoms condense by their elements' measured enthalpies of sublimation (CRC Handbook, 2000), and a compound forms from its elements in rev-vdW-DF2. It has no spin–orbit coupling, whose lowering of a heavy atom would put deposition further downhill. No rate or simulation uses it. Against the tabulated enthalpies of 12 reductions of gaseous halides and oxides by H₂, the mean absolute error was 0.46 eV (20% of the mean size) in ωB97M-V, 0.55 (23%) in ωB97M(2) and 0.35 (15%) in CCSD(T). So ωB97M-V missed our pass mark (0.5 eV and 15%). On the 26 reactions by which the slabs' methods were checked, the mean absolute error was 0.72 eV (21% of the mean size) in ωB97M-V, 0.85 (25%) in ωB97M(2) and 0.32 (9.4%) in CCSD(T). On the 3 that burn ligands, the mean absolute error was 1.68 eV (2.7% of the mean size) in ωB97M-V, 1.68 (2.7%) in ωB97M(2) and 0.32 (2.1%) in CCSD(T) (on the 1 that gave a value). No scored case had Rh or Ir.", "enthalpy_at_25_°C_eV": {"ωB97M-V": 13.46, "ωB97M(2)": 12.64}}}, "doses": [{"dose": "Ru(acac)3", "sum": "Ru(acac)3(g) + 6 N* → Ru(s) + 6 HCN(g) + 6 CO(g) + 15/2 H2(g) + 3/2 C2*", "steps": [{"step": "Ru(acac)3(g) → Ru(acac)3*", "rev-vdW-DF2": [-3.3, 0.0, 3.6, 3.6, 3.5], "r²SCAN+rVV10": [-3.88, 0.0, 3.6, 3.6, 3.5], "optB88-vdW": [-3.23, 0.0, 3.6, 3.6, 3.5], "RPBE": [1.01, 1.01, -16.8, -15.0, -13.7]}, {"step": "Ru(acac)3* → Ru(CH3C(O)CHC(CH2)O)(acac)2* + H*", "rev-vdW-DF2": [-1.77, 0.24, 11.6, 11.9, 12.0], "r²SCAN+rVV10": [-2.25, 0.13, 12.8, 12.8, 12.8], "optB88-vdW": [-1.5, 0.34, 10.5, 10.9, 11.3], "RPBE": [-0.39, 0.28, 11.2, 11.5, 11.7], "bonds_at_the_saddle": "C–H 1.42 Å", "log10_prefactor": 14.0}, {"step": "Ru(CH3C(O)CHC(CH2)O)(acac)2* → Ru(acac)2* + CH3C(O)CHC(CH2)O*", "rev-vdW-DF2": [-0.54, 0.59, 7.0, 8.1, 8.9], "r²SCAN+rVV10": [-0.44, 0.82, 4.5, 6.1, 7.2], "optB88-vdW": [-0.43, 0.57, 7.3, 8.3, 9.1], "RPBE": [-0.67, 0.37, 9.4, 10.1, 10.6], "bonds_at_the_saddle": "Ru–O 2.77 Å", "log10_prefactor": 13.3}, {"step": "Ru(acac)2* → Ru(CH3C(O)CHC(CH2)O)(acac)* + H*", "rev-vdW-DF2": [-0.67, 0.23, 11.9, 12.1, 12.3], "r²SCAN+rVV10": [-0.81, 0.16, 12.7, 12.8, 12.9], "optB88-vdW": [-0.61, 0.32, 11.0, 11.3, 11.6], "RPBE": [-0.55, 0.34, 10.7, 11.1, 11.4], "bonds_at_the_saddle": "C–H 1.40 Å", "log10_prefactor": 14.1}, {"step": "Ru(CH3C(O)CHC(CH2)O)(acac)* → Ru(acac)* + CH3C(O)CHC(CH2)O*", "note": "Its top is the highest of several saddles.", "rev-vdW-DF2": [0.34, 1.27, 0.2, 2.5, 4.1], "r²SCAN+rVV10": [0.42, 1.4, -1.2, 1.3, 3.1], "optB88-vdW": [0.26, 1.33, -0.4, 2.0, 3.7], "RPBE": [-0.86, 1.04, 2.6, 4.5, 5.8], "bonds_at_the_saddle": "Ru–O 2.94 Å", "log10_prefactor": 13.6}, {"step": "Ru(acac)* → Ru(CH3C(O)CHC(CH2)O)* + H*", "rev-vdW-DF2": [-0.72, 0.23, 10.7, 10.9, 11.0], "r²SCAN+rVV10": [-0.91, 0.08, 12.4, 12.2, 12.1], "optB88-vdW": [-0.56, 0.43, 8.6, 9.2, 9.5], "RPBE": [0.11, 1.06, 1.9, 3.6, 4.8], "bonds_at_the_saddle": "C–H 1.39 Å", "log10_prefactor": 12.9}, {"step": "Ru(CH3C(O)CHC(CH2)O)* → Ru* + CH3C(O)CHC(CH2)O*", "rev-vdW-DF2": [-0.05, 0.51, 7.1, 8.0, 8.7], "r²SCAN+rVV10": [-0.1, 0.51, 7.1, 8.0, 8.7], "optB88-vdW": [0.04, 0.51, 7.1, 8.0, 8.7], "RPBE": [0.18, 0.55, 6.7, 7.7, 8.4], "bonds_at_the_saddle": "Ru–O 2.33 Å", "log10_prefactor": 12.5}, {"step": "CH3C(O)CHC(CH2)O* → CH2C(O)CHC(CH2)O* + H*", "times": "3", "rev-vdW-DF2": [-0.6, 0.17, 11.9, 12.1, 12.2], "r²SCAN+rVV10": [-0.65, 0.18, 11.8, 12.0, 12.1], "optB88-vdW": [-0.53, 0.25, 11.0, 11.3, 11.5], "RPBE": [-0.47, 0.27, 10.9, 11.2, 11.4], "bonds_at_the_saddle": "C–H 1.44 Å", "log10_prefactor": 13.5}, {"step": "CH2C(O)CHC(CH2)O* → CH2C(O)CHC(CH)O* + H*", "times": "3", "rev-vdW-DF2": [0.43, 0.96, 4.6, 6.2, 7.2], "r²SCAN+rVV10": [0.42, 0.98, 4.4, 6.0, 7.1], "optB88-vdW": [0.56, 1.09, 3.3, 5.0, 6.3], "RPBE": [0.59, 1.13, 2.9, 4.7, 6.0], "bonds_at_the_saddle": "C–H 1.65 Å", "log10_prefactor": 14.6}, {"step": "CH2C(O)CHC(CH)O* → CH2C(O)CHC(C)O* + H*", "times": "3", "rev-vdW-DF2": [-0.2, 0.45, 9.4, 10.1, 10.6], "r²SCAN+rVV10": [-0.29, 0.41, 9.9, 10.5, 10.9], "optB88-vdW": [-0.16, 0.5, 8.9, 9.7, 10.2], "RPBE": [-0.2, 0.45, 9.4, 10.1, 10.5], "bonds_at_the_saddle": "C–H 1.62 Å", "log10_prefactor": 14.0}, {"step": "CH2C(O)CHC(C)O* → CH2C(CH)O* + CCO*", "times": "3", "rev-vdW-DF2": [0.13, 0.92, 5.1, 6.7, 7.9], "r²SCAN+rVV10": [0.21, 1.06, 3.6, 5.5, 6.9], "optB88-vdW": [0.12, 0.91, 5.2, 6.8, 8.0], "RPBE": [-0.25, 0.66, 7.9, 9.1, 9.9], "bonds_at_the_saddle": "C–C 1.93 Å", "log10_prefactor": 14.9}, {"step": "CH2C(CH)O* → CH2C(C)O* + H*", "times": "3", "rev-vdW-DF2": [-0.27, 0.37, 10.2, 10.7, 11.1], "r²SCAN+rVV10": [-0.33, 0.36, 10.3, 10.8, 11.2], "optB88-vdW": [-0.23, 0.41, 9.7, 10.3, 10.8], "RPBE": [-0.22, 0.41, 9.7, 10.3, 10.8], "bonds_at_the_saddle": "C–H 1.61 Å", "log10_prefactor": 14.0}, {"step": "CH2C(C)O* → CCO* + CH2*", "times": "3", "rev-vdW-DF2": [-0.27, 0.54, 8.8, 9.7, 10.3], "r²SCAN+rVV10": [-0.24, 0.63, 7.9, 9.0, 9.7], "optB88-vdW": [-0.24, 0.61, 8.1, 9.1, 9.8], "RPBE": [-0.49, 0.41, 10.3, 10.9, 11.3], "bonds_at_the_saddle": "C–C 1.91 Å", "log10_prefactor": 14.5}, {"step": "CCO* → CO* + C*", "times": "6", "rev-vdW-DF2": [-0.63, 0.38, 9.0, 9.6, 10.0], "r²SCAN+rVV10": [-0.81, 0.31, 9.7, 10.2, 10.6], "optB88-vdW": [-0.62, 0.43, 8.4, 9.2, 9.7], "RPBE": [-0.59, 0.44, 8.4, 9.1, 9.6], "bonds_at_the_saddle": "C–C 1.76 Å", "log10_prefactor": 13.0}, {"step": "CO* → CO(g)", "times": "6", "rev-vdW-DF2": [2.03, 2.03, -5.3, -1.7, 0.8], "r²SCAN+rVV10": [2.22, 2.22, -7.3, -3.4, -0.6], "optB88-vdW": [1.99, 1.99, -4.8, -1.3, 1.1], "RPBE": [1.65, 1.65, -1.2, 1.7, 3.7], "log10_prefactor": 16.2}, {"step": "CH2* → CH* + H*", "times": "3", "rev-vdW-DF2": [-0.59, 0.07, 12.9, 12.9, 13.0], "r²SCAN+rVV10": [-0.65, 0.06, 13.0, 13.0, 13.0], "optB88-vdW": [-0.57, 0.08, 12.7, 12.8, 12.8], "RPBE": [-0.55, 0.07, 12.8, 12.9, 12.9], "bonds_at_the_saddle": "C–H 1.50 Å", "log10_prefactor": 13.5}, {"step": "2 CH* → C2H2*", "times": "3/2", "rev-vdW-DF2": [0.42, 1.22, -0.2, 2.1, 3.7], "r²SCAN+rVV10": [0.53, 1.34, -1.6, 1.0, 2.7], "optB88-vdW": [0.45, 1.23, -0.4, 2.0, 3.6], "RPBE": [0.38, 1.17, 0.3, 2.5, 4.1], "bonds_at_the_saddle": "C–C 2.09 Å", "log10_prefactor": 12.8}, {"step": "C2H2* → CHC* + H*", "times": "3/2", "rev-vdW-DF2": [-0.07, 0.68, 7.3, 8.3, 9.1], "r²SCAN+rVV10": [-0.15, 0.65, 7.6, 8.6, 9.4], "optB88-vdW": [-0.02, 0.73, 6.7, 7.9, 8.8], "RPBE": [-0.01, 0.74, 6.6, 7.8, 8.7], "bonds_at_the_saddle": "C–H 1.59 Å", "log10_prefactor": 14.3}, {"step": "CHC* → C2* + H*", "times": "3/2", "rev-vdW-DF2": [0.48, 1.31, 0.7, 2.9, 4.5], "r²SCAN+rVV10": [0.42, 1.31, 0.7, 2.9, 4.5], "optB88-vdW": [0.52, 1.35, 0.3, 2.6, 4.2], "RPBE": [0.55, 1.37, 0.0, 2.4, 4.0], "bonds_at_the_saddle": "C–H 1.60 Å", "log10_prefactor": 14.4}, {"step": "C* + N* → CN*", "times": "6", "rev-vdW-DF2": [0.95, 2.32, -10.8, -6.6, -3.6], "r²SCAN+rVV10": [1.06, 2.52, -13.0, -8.4, -5.1], "optB88-vdW": [0.9, 2.32, -10.9, -6.6, -3.6], "RPBE": [0.79, 2.24, -10.0, -5.8, -2.9], "bonds_at_the_saddle": "C–N 1.90 Å", "log10_prefactor": 13.8}, {"step": "CN* + H* → HCN*", "times": "6", "rev-vdW-DF2": [0.1, 0.85, 4.3, 5.9, 7.0], "r²SCAN+rVV10": [0.2, 0.9, 3.7, 5.4, 6.6], "optB88-vdW": [0.11, 0.86, 4.2, 5.8, 6.9], "RPBE": [0.16, 0.84, 4.4, 6.0, 7.1], "bonds_at_the_saddle": "C–H 1.47 Å", "log10_prefactor": 13.4}, {"step": "HCN* → HCN(g)", "times": "6", "rev-vdW-DF2": [2.05, 2.05, -4.6, -0.9, 1.7], "r²SCAN+rVV10": [2.3, 2.3, -7.3, -3.1, -0.2], "optB88-vdW": [1.86, 1.86, -2.7, 0.7, 3.1], "RPBE": [1.21, 1.21, 4.3, 6.4, 8.0], "log10_prefactor": 17.1}, {"step": "2 H* → H2*, with no saddle by assumption", "times": "15/2", "note": "Many starts of H2* fell apart as they relaxed on the learned potential PET-MAD, so the simulation lets it split and rejoin with no saddle, beside any path that has one. DFT didn't test that.", "reaction_energy_eV": {"rev-vdW-DF2": 0.71, "r²SCAN+rVV10": 0.77, "optB88-vdW": 0.67, "RPBE": 0.66}}, {"step": "H2* → H2(g)", "times": "15/2", "rev-vdW-DF2": [0.52, 0.52, 9.1, 9.9, 10.5], "r²SCAN+rVV10": [0.69, 0.69, 7.3, 8.5, 9.3], "optB88-vdW": [0.44, 0.44, 9.9, 10.6, 11.1], "RPBE": [0.28, 0.28, 11.6, 12.0, 12.3], "log10_prefactor": 14.5}, {"step": "Ru* → Ru(s)", "reaction_energy_eV": {"rev-vdW-DF2": -1.34, "r²SCAN+rVV10": -1.37, "optB88-vdW": -1.26, "RPBE": -1.24}}]}, {"dose": "N2H4", "sum": "9/2 N2H4(g) + 3/2 C2* → 3 HCN(g) + 15/2 H2(g) + 6 N*", "steps": [{"step": "N2H4(g) → N2H4*", "times": "9/2", "rev-vdW-DF2": [-1.74, 0.0, 5.2, 5.1, 5.1], "r²SCAN+rVV10": [-1.91, 0.0, 5.2, 5.1, 5.1], "optB88-vdW": [-1.68, 0.0, 5.2, 5.1, 5.1], "RPBE": [-0.78, 0.0, 5.2, 5.1, 5.1]}, {"step": "N2H4* → 2 NH2*", "times": "9/2", "rev-vdW-DF2": [-1.65, 0.31, 10.5, 11.0, 11.3], "r²SCAN+rVV10": [-1.76, 0.4, 9.5, 10.2, 10.6], "optB88-vdW": [-1.67, 0.26, 11.0, 11.4, 11.7], "RPBE": [-1.59, 0.29, 10.7, 11.1, 11.4], "bonds_at_the_saddle": "N–N 1.89 Å", "log10_prefactor": 13.7}, {"step": "NH2* → NH* + H*", "times": "9", "rev-vdW-DF2": [-0.68, 0.69, 7.2, 8.2, 9.0], "r²SCAN+rVV10": [-0.77, 0.69, 7.2, 8.2, 9.0], "optB88-vdW": [-0.62, 0.75, 6.6, 7.7, 8.5], "RPBE": [-0.55, 0.79, 6.1, 7.3, 8.2], "bonds_at_the_saddle": "N–H 1.36 Å", "log10_prefactor": 14.3}, {"step": "NH* → H* + N*", "times": "9", "rev-vdW-DF2": [-0.18, 1.07, 3.3, 5.1, 6.3], "r²SCAN+rVV10": [-0.25, 1.1, 3.0, 4.8, 6.1], "optB88-vdW": [-0.13, 1.12, 2.9, 4.7, 6.0], "RPBE": [-0.15, 1.09, 3.2, 5.0, 6.2], "bonds_at_the_saddle": "N–H 1.44 Å", "log10_prefactor": 14.5}, {"step": "C2* + H* → CHC*", "times": "3/2", "rev-vdW-DF2": [-0.48, 0.82, 4.7, 6.3, 7.4], "r²SCAN+rVV10": [-0.42, 0.89, 4.1, 5.7, 6.9], "optB88-vdW": [-0.52, 0.83, 4.7, 6.3, 7.3], "RPBE": [-0.55, 0.82, 4.8, 6.3, 7.4], "bonds_at_the_saddle": "C–H 1.60 Å", "log10_prefactor": 13.5}, {"step": "CHC* → CH* + C*", "times": "3/2", "rev-vdW-DF2": [-0.3, 1.04, 2.1, 3.9, 5.3], "r²SCAN+rVV10": [-0.41, 1.07, 1.8, 3.7, 5.1], "optB88-vdW": [-0.32, 1.03, 2.2, 4.0, 5.4], "RPBE": [-0.26, 1.05, 2.0, 3.9, 5.2], "bonds_at_the_saddle": "C–C 2.12 Å", "log10_prefactor": 13.1}, {"step": "CH* → C* + H*", "times": "3/2", "rev-vdW-DF2": [0.05, 0.84, 5.2, 6.6, 7.6], "r²SCAN+rVV10": [-0.04, 0.82, 5.4, 6.8, 7.8], "optB88-vdW": [0.11, 0.9, 4.6, 6.1, 7.2], "RPBE": [0.12, 0.9, 4.7, 6.2, 7.2], "bonds_at_the_saddle": "C–H 1.62 Å", "log10_prefactor": 14.1}, {"step": "C* + N* → CN*", "times": "3", "values": "as above"}, {"step": "CN* + H* → HCN*", "times": "3", "values": "as above"}, {"step": "HCN* → HCN(g)", "times": "3", "values": "as above"}, {"step": "2 H* → H2*, with no saddle by assumption", "times": "15/2", "values": "as above"}, {"step": "H2* → H2(g)", "times": "15/2", "values": "as above"}]}]}, "competing_reactions": {"fastest_steps_of_each_reactant_and_ligand": {"Ru(acac)3*": [{"step": "Ru(acac)3* → Ru(CH3C(O)CHC(CH2)O)(acac)2* + H*", "values": "as above"}, {"step": "Ru(acac)3* → Ru(acac)2* + acac*", "note": "Its top is the highest of several saddles.", "rev-vdW-DF2": [-1.77, 0.41, 8.1, 8.9, 9.5], "r²SCAN+rVV10": [-1.97, 0.45, 7.7, 8.6, 9.2], "optB88-vdW": [-1.48, 0.37, 8.5, 9.3, 9.8], "RPBE": [-0.64, 0.32, 9.1, 9.8, 10.2], "bonds_at_the_saddle": "Ru–O 2.08 Å", "log10_prefactor": 12.5}, {"step": "Ru(acac)3* + H* → Ru(acac)2* + Hacac*", "note": "Its top isn't a converged saddle, but is held where a learned potential's was.", "rev-vdW-DF2": [-1.18, 1.11, 1.6, 3.7, 5.1], "r²SCAN+rVV10": [-1.3, 1.11, 1.7, 3.7, 5.2], "optB88-vdW": [-0.93, 1.08, 1.9, 3.9, 5.3], "RPBE": [-0.16, 0.96, 3.2, 5.0, 6.3], "log10_prefactor": 13.4}, {"step": "Ru(acac)3* → Ru(acac)3(g)", "rev-vdW-DF2": [3.3, 3.3, -12.5, -6.3, -1.9], "r²SCAN+rVV10": [3.88, 3.88, -18.7, -11.4, -6.3], "optB88-vdW": [3.23, 3.23, -11.8, -5.7, -1.4], "RPBE": [-1.01, 0.0, 13.0, 13.1, 13.1], "log10_prefactor": 22.7}], "N2H4*": [{"step": "acac* + N2H4* → Hacac* + NH2NH*", "rev-vdW-DF2": [-0.15, 0.17, 11.8, 11.8, 11.9], "r²SCAN+rVV10": [-0.14, 0.23, 11.1, 11.3, 11.4], "optB88-vdW": [-0.13, 0.14, 12.0, 12.0, 12.0], "RPBE": [-0.13, 0.25, 10.8, 11.1, 11.2], "bonds_at_the_saddle": "N–H 1.43 Å, O–H 1.16 Å", "log10_prefactor": 13.3}, {"step": "N2H4* → 2 NH2*", "values": "as above"}, {"step": "N2H4* → NH2NH* + H*", "rev-vdW-DF2": [-0.74, 0.86, 6.3, 7.6, 8.4], "r²SCAN+rVV10": [-0.81, 0.93, 5.6, 7.0, 7.9], "optB88-vdW": [-0.68, 0.9, 5.9, 7.2, 8.2], "RPBE": [-0.61, 0.92, 5.7, 7.1, 8.0], "bonds_at_the_saddle": "N–H 1.53 Å", "log10_prefactor": 15.1}, {"step": "N2H4* → N2H4(g)", "rev-vdW-DF2": [1.74, 1.74, -0.6, 2.4, 4.5], "r²SCAN+rVV10": [1.91, 1.91, -2.5, 0.9, 3.2], "optB88-vdW": [1.68, 1.68, 0.0, 2.9, 5.0], "RPBE": [0.78, 0.78, 9.5, 10.8, 11.7], "log10_prefactor": 17.7}], "acac*": [{"step": "acac* → CH3C(O)CHC(CH2)O* + H*", "rev-vdW-DF2": [-0.54, 0.24, 12.0, 12.2, 12.4], "r²SCAN+rVV10": [-0.72, 0.12, 13.0, 13.1, 13.1], "optB88-vdW": [-0.45, 0.34, 11.0, 11.4, 11.7], "RPBE": [-0.41, 0.34, 11.0, 11.4, 11.7], "bonds_at_the_saddle": "C–H 1.43 Å", "log10_prefactor": 14.4}, {"step": "acac* + N2H4* → Hacac* + NH2NH*", "values": "as above"}]}, "the_precursor_alone": {"about": "One dose and purge of the precursor on the clean face at 400 °C, in rev-vdW-DF2's simulation.", "gases_given_off_less_taken_up_per_nm2": {"H2(g)": 8.9, "CO(g)": 5.1, "Ru(acac)3(g)": -0.85}, "left_on_each_nm2": {"C2*": 2.9, "C*": 1.8}, "one_of_its_routes": "Ru(acac)3(g) → Ru(s) + 6 CO(g) + 21/2 H2(g) + 3 C2* + 3 C*", "steps": [{"step": "Ru(acac)3(g) → Ru(acac)3*", "values": "as above"}, {"step": "Ru(acac)3* → Ru(CH3C(O)CHC(CH2)O)(acac)2* + H*", "values": "as above"}, {"step": "Ru(CH3C(O)CHC(CH2)O)(acac)2* → Ru(acac)2* + CH3C(O)CHC(CH2)O*", "values": "as above"}, {"step": "Ru(acac)2* → Ru(CH3C(O)CHC(CH2)O)(acac)* + H*", "values": "as above"}, {"step": "Ru(CH3C(O)CHC(CH2)O)(acac)* → Ru(acac)* + CH3C(O)CHC(CH2)O*", "values": "as above"}, {"step": "Ru(acac)* → Ru(CH3C(O)CHC(CH2)O)* + H*", "values": "as above"}, {"step": "Ru(CH3C(O)CHC(CH2)O)* → Ru* + CH3C(O)CHC(CH2)O*", "values": "as above"}, {"step": "CH3C(O)CHC(CH2)O* → CH2C(O)CHC(CH2)O* + H*", "times": "3", "values": "as above"}, {"step": "CH2C(O)CHC(CH2)O* → CH2C(O)CHC(CH)O* + H*", "times": "3", "values": "as above"}, {"step": "CH2C(O)CHC(CH)O* → CH2C(O)CHC(C)O* + H*", "times": "3", "values": "as above"}, {"step": "CH2C(O)CHC(C)O* → CH2C(CH)O* + CCO*", "times": "3", "values": "as above"}, {"step": "CH2C(CH)O* → CH2C(C)O* + H*", "times": "3", "values": "as above"}, {"step": "CH2C(C)O* → CCO* + CH2*", "times": "3", "values": "as above"}, {"step": "CCO* → CO* + C*", "times": "6", "values": "as above"}, {"step": "CO* → CO(g)", "times": "6", "values": "as above"}, {"step": "CH2* → CH* + H*", "times": "3", "values": "as above"}, {"step": "CH* + C* → CHC*", "times": "3", "rev-vdW-DF2": [0.3, 1.35, -1.4, 1.1, 2.9], "r²SCAN+rVV10": [0.41, 1.48, -2.8, 0.0, 1.9], "optB88-vdW": [0.32, 1.36, -1.5, 1.1, 2.8], "RPBE": [0.26, 1.31, -0.9, 1.5, 3.2], "bonds_at_the_saddle": "C–C 2.12 Å", "log10_prefactor": 13.0}, {"step": "CHC* → C2* + H*", "times": "3", "values": "as above"}, {"step": "2 H* → H2*, with no saddle by assumption", "times": "21/2", "values": "as above"}, {"step": "H2* → H2(g)", "times": "21/2", "values": "as above"}, {"step": "Ru* → Ru(s)", "values": "as above"}]}, "by_thermodynamics": {"about": "Each reactant's most favourable overall reaction by itself or with the film, whatever its rate, among the calculated solids and this network's gases, by rev-vdW-DF2's free energy at 300 °C.", "Ru(acac)3": {"reaction": "Ru(acac)3(g) → Ru(s) + 27/4 C(s) + 3 CO2(g) + 21/4 CH4(g)", "electronic energy, and free energy at 200, 300 and 400 °C with each gas at 1 bar, in eV": {"rev-vdW-DF2": [-4.47, -9.47, -10.4, -11.32], "r²SCAN+rVV10": [-4.12, -9.11, -10.05, -10.97], "optB88-vdW": [-4.3, -9.3, -10.24, -11.15], "RPBE": [-5.27, -10.27, -11.2, -12.12]}, "agreement": "The functionals agree on the sign at 300 °C, where they differ by up to 1.15 eV, or 11% of its mean size."}, "N2H4": {"reaction": "N2H4(g) → 2 H2(g) + N2(g)", "electronic energy, and free energy at 200, 300 and 400 °C with each gas at 1 bar, in eV": {"rev-vdW-DF2": [-0.21, -1.88, -2.13, -2.38], "r²SCAN+rVV10": [-0.06, -1.73, -1.98, -2.23], "optB88-vdW": [-0.34, -2.0, -2.25, -2.51], "RPBE": [-0.4, -2.07, -2.32, -2.57]}, "agreement": "The functionals agree on the sign at 300 °C, where they differ by up to 0.34 eV, or 16% of its mean size."}}, "decomposition_in_the_gas": {"method": "Single points in Gaussian bases in our DFT code, on PBE0-D3(BJ) structures, for the single steps that a search with the learned potential OrbMol-v2 found likeliest. Saddles have transition-state theory's rates, and bonds that break without one a ceiling, from rejoining at every collision. The rates are for 10 Pa of the vapour in 100 Pa of N2, and are forward ones alone, so less is lost where the products rejoin. Surfaces, chains and routes of several steps aren't counted, and can be far faster. Against 5 measured rates of silanes' and aluminium alkyls' eliminations at high pressure, the rates were off by a mean factor of 18.1 in ωB97M-V, 19.8 in PBE0-D3(BJ) and 86.0 in r²SCAN-D4. As free-energy barriers, in ωB97M-V, 8 differences between them of over 0.2 eV (0.68 on average) were 29% off, and 100% had the right sign. So ωB97M-V missed our pass mark (tenfold, with differences under 50% off and 85% right in sign). No transition metal's rate was checked, nor the slowing at low pressure. These rates aren't in the simulation.", "Ru(acac)3": {"fastest_at_400_°C": "Ru(acac)3 → Ru(CH3C(O)CHCO)(acac)2 + CH3", "log10 of a ceiling on the calculated channels' forward rate per second at 200, 300 and 400 °C": {"ωB97M-V": [-11.2, -6.0, -2.2], "PBE0-D3(BJ)": [-10.8, -5.5, -1.7], "r²SCAN-D4": [-7.6, -3.1, 0.1], "ωB97M(2)": [-9.3, -4.5, -1.1]}}, "N2H4": {"fastest_at_400_°C": "N2H4 → 2 NH2", "doubts": ["The total lacks N2H4 → NHNH + H2, which has no rate but may be faster."], "log10 of a ceiling on the calculated channels' forward rate per second at 200, 300 and 400 °C": {"ωB97M-V": [-16.7, -11.6, -8.0], "PBE0-D3(BJ)": [-16.1, -11.1, -7.6], "r²SCAN-D4": [-13.5, -9.0, -5.9], "ωB97M(2)": [-16.8, -11.7, -8.1], "CCSD(T)": [-15.6, -10.7, -7.3]}}}}, "simulated_growth": {"about": "Simulated every 25 °C. Growth is the metal's atoms a nm² in the last cycle, and counts from 0.15. It's unlimited, as in chemical vapour deposition, if it's over 30 or if a dose of the precursor by itself still deposits over a quarter as much after 200 to 1,900 s of it, on the shared steps, which lack any traps or routes that this cycle's add. That deposit may then still be changing, by tenfold or more. What one reactant deposits otherwise is named at about that share, and etching is a net loss of the metal. Such rates assume an endless supply of gas. Self-limited growth needn't be saturated, since the cycle may clear the residues that stop a reactant by itself. A window is where growth is self-limited, the metal's share of the deposit is within 9 at.% of the film's, the precursor doesn't go on depositing with its residues, and no foreign solid is named. One is named only if it's favoured at the end of every dose (in unlimited growth, of the precursor's), among the elements and the incomplete set of compounds, nearly all binary, that were calculated. The face also has to hold over one atom a nm² of each of its foreign elements, even if only in whole ligands, so a solid may be favoured within a window too. Of several, the one that gains most for each of its atoms is named, though another may be more stable. Wherever growth passed those tests as self-limited, up to five cycles were also run with the precursor's dose 100 times as long, and likewise with that of any co-reactant with Al or Zn. The precursor's part of a deposit is its metal, and that co-reactant's is all the rest. Unless that part was then under 4.5 atoms a nm², or under 7.5 times the usual growth, whole runs followed with the dose 10 and 100 times as long, and one that swings gives its mean. A rise from one length to the next is steep if each usual dose's length adds over 0.15 atoms a nm², and over a quarter of the usual growth. Growth doesn't count as self-limited where that part passes 45 atoms a nm² (80 for the precursor on a metal, with a co-reactant of Si or B, or with one of Al or Zn where the precursor alone deposits under 0.15) with or after a steep rise, even if it then levels off. Where the hundredfold dose gave under 45, but over 13.5 and over 22.5 times the usual growth, a dose 1,000 times as long was run too, which counts only if its own rise is steep. All those runs start from the clean face, which a longer dose can poison sooner, so a rise can be missed. The amounts are given up to 400 °C, and not for the further runs. All four functionals put every checked deposition from a halide, a carbonyl or RuO4 too far uphill, by about half of its enthalpy's mean size, so a lack of growth, or etching, may be false even where they agree.", "doubt": "The precursor's carbon has no sink in the model's main runs, so any that stays shuts the face, and limits the growth by assumption. A lack of deposition by the precursor alone, or a window's upper end, is therefore no sign that it's stable. In the other limit, if its carbon can also become graphite with no barrier, which may be too easy, the precursor alone first goes on depositing at 175 °C in rev-vdW-DF2. Only bare C atoms and chains become graphite, so any other fragments can jam the face, and delay that by over 100 K. Whether rev-vdW-DF2 has a window rests on which adsorbates are assumed to crowd each other.", "rev-vdW-DF2": {"outcomes": {"50 to 225 °C": "no growth of Ru, with solid C favoured", "250 to 275 °C": "self-limited growth, with solid C favoured", "300 to 650 °C": "self-limited growth"}, "°C": [100, 150, 200, 250, 300, 350, 400], "Ru in a cycle": [0, 0, 0.0091, 0.2, 1.2, 1.0, 1.1], "Ru from the precursor alone, with no sink for its carbon": [0, 0, 0, 0, 0, 0, 0], "Ru from the precursor alone, if its residues can form solids, and its carbon graphite, with no barrier": [0, 0.025, 0.96, 15, 150, 1100, 6000], "C left in broken ligands by its first dose": [9.2, 10, 16, 13, 11, 9.0, 7.7], "at_225_°C_where_the_cycles_give_no_growth": {"left_on_each_nm2": {"N*": 8.0, "CH*": 5.6, "CHC*": 2.7, "NH*": 0.47}, "most_limiting_step": "C* + N* → CN*, in the dose and purge of N2H4. Its barrier on the bare face is 2.32 eV. Made ten times faster both ways, it raises the growth a few cycles later from 0.061 to 0.17, the most of 28 tried that pile up no residue. Over the last 20 of 200 more cycles the mean growth is 0.17 with that haste, and 0.061 without."}}, "r²SCAN+rVV10": {"outcomes": {"50 to 275 °C": "no growth of Ru, with solid C favoured", "300 to 325 °C": "self-limited growth, with solid C favoured", "350 to 650 °C": "self-limited growth"}, "°C": [100, 150, 200, 250, 300, 350, 400], "Ru in a cycle": [0, 0, 0, 0.024, 0.38, 1.3, 1.4], "Ru from the precursor alone, with no sink for its carbon": [0, 0.0057, 0, 0, 0, 0, 0], "Ru from the precursor alone, if its residues can form solids, and its carbon graphite, with no barrier": [0, 0.0072, 0.12, 2.3, 28, 240, 1400], "C left in broken ligands by its first dose": [9.2, 9.1, 10, 15, 12, 12, 11], "at_275_°C_where_the_cycles_give_no_growth": {"left_on_each_nm2": {"N*": 7.6, "CH*": 3.8, "CHC*": 3.0, "NH*": 0.78}, "most_limiting_step": "C* + N* → CN*, in the dose and purge of N2H4. Its barrier on the bare face is 2.52 eV. Made ten times faster both ways, it raises the growth a few cycles later from 0.14 to 0.41, the most of 25 tried that pile up no residue. Over the last 20 of 200 more cycles the mean growth is 0.41 with that haste, and 0.14 without."}}, "optB88-vdW": {"outcomes": {"50 to 225 °C": "no growth of Ru, with solid C favoured", "250 °C": "self-limited growth, with solid C favoured", "275 to 650 °C": "self-limited growth"}, "°C": [100, 150, 200, 250, 300, 350, 400], "Ru in a cycle": [0, 0, 0.025, 0.42, 1.0, 0.98, 1.0], "Ru from the precursor alone, with no sink for its carbon": [0, 0.013, 0, 0, 0, 0, 0], "Ru from the precursor alone, if its residues can form solids, and its carbon graphite, with no barrier": [0, 0.043, 1.3, 14, 160, 1000, 5100], "C left in broken ligands by its first dose": [9.1, 9.3, 13, 11, 9.2, 8.0, 7.0], "at_225_°C_where_the_cycles_give_no_growth": {"left_on_each_nm2": {"N*": 7.9, "CH*": 3.6, "CHC*": 2.8, "C*": 0.39}, "most_limiting_step": "C* + N* → CN*, in the dose and purge of N2H4. Its barrier on the bare face is 2.32 eV. Made ten times faster both ways, it raises the growth a few cycles later from 0.12 to 0.37, the most of 29 tried that pile up no residue. Over the last 20 of 200 more cycles the mean growth is 0.37 with that haste, and 0.12 without."}}, "RPBE": {"outcomes": {"50 to 650 °C": "no growth of Ru"}, "°C": [100, 150, 200, 250, 300, 350, 400], "Ru in a cycle": [0, 0, 0, 0, 0, 0, 0], "Ru from the precursor alone, with no sink for its carbon": [0, 0, 0, 0, 0, 0, 0], "Ru from the precursor alone, if its residues can form solids, and its carbon graphite, with no barrier": [0, 0, 0, 0, 0, 0, 0], "C left in broken ligands by its first dose": [0, 0, 0, 0, 0, 0, 0], "at_400_°C_where_the_cycles_give_no_growth": {"left_on_each_nm2": {"N*": 6.0}}}, "rev-vdW-DF2, if every adsorbate crowds every other": {"50 to 175 °C": "no growth of Ru, with solid C favoured", "200 to 475 °C": "no growth of Ru", "500 to 650 °C": "self-limited growth"}}, "one_simulated_cycle": {"about": "Cycle 3 of rev-vdW-DF2's simulation at 350 °C, on each nm². Only the largest amounts are given.", "doses": [{"dose": "Ru(acac)3", "gases_given_off_less_taken_up": {"H2(g)": 7.7, "CO(g)": 6.2, "HCN(g)": 6.1, "Ru(acac)3(g)": -1.0}, "left_after_its_purge": {"N*": 5.4, "C2*": 2.4, "C*": 1.8, "CHC*": 0.18, "CH*": 0.096}}, {"dose": "N2H4", "gases_given_off_less_taken_up": {"H2(g)": 78, "N2H4(g)": -42, "N2(g)": 33, "NHNH(g)": 4.4, "HCN(g)": 3.2}, "left_after_its_purge": {"N*": 7.7, "CN*": 3.9}}]}, "simulated_window_up_to_400_°C": {"rev-vdW-DF2": "300 to 400 °C", "r²SCAN+rVV10": "350 to 400 °C", "optB88-vdW": "275 to 400 °C", "RPBE": "none", "agreement": "The functionals disagree on whether there is one.", "rev-vdW-DF2, if every adsorbate crowds every other": "none", "what the precursor's own deposition leaves of each window if its carbon can also become graphite with no barrier": {"rev-vdW-DF2": "none", "r²SCAN+rVV10": "none", "optB88-vdW": "none"}, "caveat": "Within rev-vdW-DF2's window, a long dose of the precursor by itself favours solid C. It might go on decomposing on that solid, which the model can't show, so a real window may end far lower.", "solids_within_a_cycle": "At 350 °C rev-vdW-DF2 favours solid C after Ru(acac)3, by 0.81 eV an atom. The model keeps such atoms on top, for another dose to remove, so a real film may be less pure, or that solid.", "self-limited growth, without the window's other conditions": {"rev-vdW-DF2": "250 to 400 °C", "r²SCAN+rVV10": "300 to 400 °C", "optB88-vdW": "250 to 400 °C", "RPBE": "none"}}}